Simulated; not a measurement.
{"film": "ZrAl3", "face": "D0₂₃-ZrAl₃(110)", "precursor": "ZrCp2Cl2", "co_reactants": ["Al(N(CH3)2)3", "H2"], "abbreviations": {"CpH": "cyclopentadiene, C5H6", "Cp": "cyclopentadienyl, C5H5"}, "about": "A calculated cycle of thermal atomic layer deposition (ALD), in growth on one face of the film itself, so it says nothing of nucleation on another material. Its values are calculated, and use a measurement only where they say so. The precursor and the process may never have been tried, and volatility wasn't calculated. * marks an adsorbed species, (g) a gas and (s) a solid. Formulas show which atoms are joined, and no multiple bonds.", "caveat": "In rev-vdW-DF2's tests of this slab with Cl, CO and an adatom, a finer k-mesh than the energies' moved an energy of adsorption by up to 0.03 eV (1.9%), a wider cell (where the site was the same) by 0.01 eV (0.7%), and more held layers by 0.05 eV (3.6%), where the percentages are of those energies' mean size. The film is taken to be this form of the crystal, though it may grow in another, or be amorphous.", "series": ["Thermal ALD on D0₂₃-ZrAl₃(110) with Al(N(CH3)2)3 and then H2, in which the metal's precursor changes", "Thermal ALD on D0₂₃-ZrAl₃(110) from ZrCp2Cl2, in which the co-reactant changes", "Thermal ALD from ZrCp2Cl2 and Al(N(CH3)2)3 and then H2, in which the film or its face changes"], "conditions": "ZrCp2Cl2 at 10 Pa for 2 s, then Al(N(CH3)2)3 at 100 Pa for 10 s, then H2 at 100 Pa for 10 s, each followed by 5 s in vacuum. Single Al(N(CH3)2)3 units are in equilibrium with larger molecules, which are taken to land as such units with no barrier.", "method": {"slab": "The slab was cut from the crystal at rev-vdW-DF2's lattice (a = 4.007, c = 17.296 Å), and is 8.6 Å thick, with its lowest 57% of atoms held and Al outermost. In rev-vdW-DF2 it had the lowest surface energy of 26 endings of 5 low-index faces that aren't polar, each in its smallest cell, at chemical potentials midway between those of the film's equilibria with its two neighbouring solids.", "dft": "Plane-wave PAW DFT in our DFT code. Each adsorbed fragment and each step was calculated alone on a slab about 11 to 14 Å wide. Learned potentials proposed poses and paths, and rev-vdW-DF2 gave the structures and the adsorbates' harmonic vibrations. r²SCAN+rVV10, optB88-vdW and RPBE are single points on those. optB88-vdW is close kin to rev-vdW-DF2, so their agreement shows little. RPBE has no dispersion, and can leave a molecule unbound on those structures, which acts as a false barrier to its landing, so its kinetics means little for bulky precursors.", "network": "The steps were listed by rule: the loss of each ligand, the scissions of small fragments, chosen transfers of H and of ligands, and the ways to volatile products. A step outside that list may be faster. A metal complex or silane that any of our cycles doses is taken only in the pose in which it lands, even where a step makes it on the face. Some have a form that is lower by 0.2 to about 2 eV, so such a step can be far too slow. A larger ligand breaks down only by the one or two routes that a rough search with the learned potential PET-MAD found easiest, and takes H in one order. That choice matters: for one Ru precursor, adding other cycles' carbon fragments cut the growth 7 to 600 times, and the precursor's own deposition thousands of times. The co-reactant by itself runs on all this cycle's steps, which depend on the precursor's ligands, so its own deposit, and whether growth counts as self-limited, can differ greatly between cycles on one face.", "rates": "Harmonic transition-state theory, on the adsorbates' own modes less a saddle's lowest, with those under 50 cm⁻¹ raised to that, and ideal gases with their full entropy. There's no tunnelling, and equivalent paths count once. Diffusion and a molecule's landing in its adsorbed state are assumed to have no barrier. An atom joins or leaves a solid, with no barrier, as a bare adatom. On a flat face a lone one usually lies well above the solid, so the last ligand may leave more easily at a real step or island. A metal atom can also do so with one of the face's O, as at a kink, and in a further run with one halogen. Either can give etching, which may or may not be real. Where DFT's layers of a compound film's own elements, or of Al or Zn, gather into islands, atoms also pass straight between those and the solids, which can speed etching as well as growth, though a step's values are a lone adatom's. Other atoms first have to leave theirs.", "simulation": "Our own mean-field rate equations, with 15 sites a nm² and nothing fitted to measurements, ran from the clean face for up to 100 cycles. Residues can go on building up for thousands, so even a growth that isn't marked as still changing may later fall, or stop. By-products never return, one with a metal, Si or B but no C or H leaves no faster than its vapour pressure in that functional allows (where it isn't also a reactant, and the calculated solids and 100 Pa of O2 can make it up; RPBE's is often many powers of ten above the others', and can give false etching), and the face keeps its structure. In a cycle, residues stay on top and block the face, and a solid that their chemical potentials favour is only noted. The precursor was also run by itself, on the steps that all its cycles on this face share, and once more with its metal's carbides, nitrides, oxides and phosphides free to grow and one atomic layer of the film within reach. Any carbon of its own can also become graphite, with no barrier, in a third such run, and in no other. In those three its own O, and its N except on a nitride, are crowded as its other fragments are. No other solid has a surface of its own, so the model can miss the growth of an oxide that ends a real window. The cycles ended sooner only where they repeated exactly, or were very slow to integrate. Any others are marked as still changing if their deposit varied by over 5% plus 0.005 atoms a nm² in the last 30, unless they swing. A swing's mean can depend on the time steps. The metal and each calculated compound of the film's two elements can grow, with no barrier to nucleation or to mixing, though a bare metal atom reaches a compound only through its pure solid, and one atomic layer of the earlier film can react in each cycle, or in the whole of a reactant's run by itself. Many windows rest on that depth. Bare foreign adatoms that are under 1e-20 a site name no solid, unless the face also holds islands of them, or bare carbon chains.", "crowding": "A fragment's binding weakens as in DFT's layers of it, or of one with the same two or more atoms other than H, and steeply beyond the densest, which a small cell can make too sharp for a large ligand. Any other, and NH3, is raised by the layer's spreading pressure times its van der Waals footprint, and if it's volatile by at most its binding. Any attraction in DFT's layers is left out, unless single atoms gather into islands. A gas with a calculated vapour pressure counts as volatile above 1e-4 Pa, a sharp switch that can itself start or stop the growth. Only this cycle's own layers lend their curves, so another cycle on this face may crowd the same fragment differently. A molecule that may lie on top of the layer takes almost no room, so one that evaporates slowly can pile up past a layer. A metal complex's saddle is raised as its reactants are, and any other by the mean of its two sides. There are no hydrogen bonds between unlike species, so NH3 and H2O are hindered too much. In 5678 of our rev-vdW-DF2 calculations of a fragment or a saddle in a layer of another, made after this rule was chosen, the mean rise was 0.52 eV, and 0.80 eV by this rule, whose mean error was 0.50 eV (77% of the rises' mean size). 40% of those layers were of O, CO, Cl or F, and 75% on pure metals. A full layer can jam, since a step's products need their whole size in it, which can give a false lack of growth. Growth can be very sensitive to those sizes: making one residue 7% smaller cut one cycle's a hundredfold, and giving fragments that differ only in H their own sizes, in place of one, moved some onsets by over 200 K, in several functionals alike. The model also assumes that H crowds only H, that bare metal atoms crowd only each other, that a co-reactant's own O, N, halogen, Si, B, Al or Zn species crowd only each other (but for O beside a halide or oxide precursor), and that all the rest crowd each other. In DFT's layers those groups do crowd each other. The assumption stands in for a real layer's defects and for reactions on top of it, so the groups' amounts can add up to more than a real face holds. One further run has a single group. Where a layer was calculated in two cells, and its lone fragment binds more strongly in the wider one than in the narrower, that gain is left out, as is any smaller repulsion."}, "checks_against_measurements": ["This model missed our pass mark against published processes (70% of each outcome right, and temperatures within 50 K, better than guessing their median and 75% in order). So did an earlier version, whose cases guided its changes. It ran at its own doses, on flat faces, and is fitted to no case, but wasn't built blind to any. Growth counted, self-limited or not, at any temperature that the paper tried, unless one foreign solid stayed favoured. The figures are rev-vdW-DF2's. Its new cases are too few for a pass. Of 6 processes that grew the metal, it grew it in 3, but all of those are just old cases with one more dose. In 6 that grew an oxide or a nitride, it grew no metal, but nothing else either. For 7 precursors, its temperatures of decomposition were a mean 219 K from the published ones (42% of the absolute temperature; +162 K with its sign), or 120 K (23%; +40 K) if their carbon can become graphite, against 85 K for guessing their median. Many of the published ones are only upper bounds, and one is disputed. On the old cases, which are no test of the changes, it grew the metal in 19 of the 24 that did (RPBE in 4, and rev-vdW-DF2 in 2 if every adsorbate crowds every other), and wrongly in 3 of the 11 that didn't. It was off by 78 K (16%; +58 K) in 18 lowest reported temperatures of growth, against 47 K for guessing, and by 267 K (50%; +255 K) in 8 of decomposition, or 126 K (24%; +37 K) with graphite, against 86 K. Temperatures outside 50 to 650 °C count as those ends, and without graphite 9 of the 15 precursors didn't decompose below 650 °C. Most of the processes that grew the metal burn the ligands of Ru, Rh or Ir, and none confirms the model's growth from a chloride, or of a silicide or an aluminide.", "The model also missed our pass mark on published processes for Co, Cu, Ni, Pt, W and four nitrides, with no silicide or aluminide among them. They were listed beforehand, but the model was then changed after runs on closely related cycles, and a few weren't calculated. In rev-vdW-DF2 it grew the metal in 13 of 15 that did (7 if every adsorbate crowds every other, and 4 in RPBE), though two of those were only a Cu precursor's own decomposition. The count stayed at 13 until more of nitrogen's steps were added, which made it 14, but that came after these results had been seen, so the gain is no test. It grew the metal in just 2 of 12 more that had been set aside as poorer tests. It grew a conducting nitride in 2 of 10 that did, and only from 450 °C. Of 28 that gave an oxide, another nitride or nothing, it wrongly grew the conductor in 11 (4 with that crowding), and nothing in 14. With O₂ or O₃ as the only co-reactant, all 12 processes of Co, Cu, Ni and W really gave oxides, but it gave the metal in 7. It was off by a mean 122 K (23% of the absolute temperature; +89 K with its sign) in 11 lowest reported temperatures of growth, most of all on the nitrides, against 79 K for guessing their median. In 11 temperatures of decomposition, many only bounds and none on Cu or Ni, it was off by 264 K (51%; +264 K), or 135 K (26%; +84 K) with graphite, against 66 K. Those figures count as 650 °C the 2 that didn't grow below that, and the 7 that didn't decompose (1 with graphite).", "Against the tabulated enthalpies of 26 whole reactions of 12 precursors (halides, carbonyls and RuO₄), for each molecule of precursor, the mean absolute error was 1.57 eV (47% of the mean size) in rev-vdW-DF2, 1.59 (47%) in r²SCAN+rVV10, 1.94 (57%) in optB88-vdW and 1.76 (52%) in RPBE. Every one was too far uphill in every method, so the methods' spread doesn't show this error. VASP repeated three of them in all but RPBE, and was a further 0.05 to 0.36 eV uphill (2% to 13% of the error). In rev-vdW-DF2, 93 differences between them of over 0.3 eV (5.1 on average) were 15% off, and 95% had the right sign. So rev-vdW-DF2 missed our pass mark (0.5 eV and 15%). For 3 that burn two precursors' ligands, the mean absolute error was 5.53 eV (8.9% of the mean size) in rev-vdW-DF2, 4.46 (7.1%) in r²SCAN+rVV10, 5.67 (9.1%) in optB88-vdW and 4.88 (7.8%) in RPBE. So rev-vdW-DF2 missed our pass mark (the same).", "Against 15 barriers of small molecules on Ru, Rh, Ir and NiAl, derived from measurements (three are those of functionals that match molecular beams, one of them RPBE), the mean absolute error was 0.41 eV (46% of the mean size) in rev-vdW-DF2, 0.50 (55%) in r²SCAN+rVV10, 0.35 (39%) in optB88-vdW and 0.16 (18%) in RPBE. On average rev-vdW-DF2 put the 7 from the gas 0.56 eV (77%) too low, the 5 splittings on the surface 0.29 eV (31%) too low and the 3 recombinations 0.28 eV (22%) too high. In rev-vdW-DF2, 29 differences between them of over 0.2 eV (0.87 on average) were 58% off, and 86% had the right sign. So rev-vdW-DF2 missed our pass mark (0.2 eV and 25%, with differences under 50% off and 85% right in sign). RPBE met it. Trends between faces are barely tested. No measured case had a halogen, a precursor or a large ligand, or was on Mo or a silicide.", "Against 9 binding energies of H, O and small molecules on Ru, Rh and Ir, derived from measurements, the mean absolute error was 0.33 eV (29% of the mean size) in rev-vdW-DF2, 0.49 (43%) in r²SCAN+rVV10, 0.33 (29%) in optB88-vdW and 0.29 (25%) in RPBE. In rev-vdW-DF2, all of them were too strong. RPBE's error is mostly that of NH₃ and two alkanes, which it binds too weakly or not at all. In rev-vdW-DF2, 7 differences between them of over 0.2 eV (0.61 on average) were 25% off, and 100% had the right sign. So rev-vdW-DF2 missed our pass mark (0.2 eV and 25%, with differences under 50% off and 85% right in sign). Trends between faces are barely tested. No measured case had a halogen, a precursor or a large ligand, or was on Mo or a compound."], "this_network": {"fragments": 98, "steps": {"with a saddle": 149, "with no saddle on their lowest proposed path": 1, "with an estimated top": 6, "dropped, since a fragment of theirs falls apart by itself": 1}, "layers": 18}, "how_steps_are_given": "Each functional's list is the reaction energy and the barrier (electronic, in eV), and log10 of the rate constant per second at 200, 300 and 400 °C. All are for the bare face, and count from reactants that lie apart, so crowding changes them. A rate is the constant times each reactant's coverage, and a landing's is for one site at its dose's pressure. The bonds and the prefactor are rev-vdW-DF2's, and the prefactor goes with the electronic barrier at 300 °C. The lists of fastest steps rank only scissions, chosen transfers and desorption, and not additions or most other reverse steps, which may be faster.", "cycle": {"simulation": "rev-vdW-DF2's at 400 °C", "outcome": "the cycles deposit an excess of the co-reactant's metal, with solid AlN favoured; the co-reactant by itself, from the clean face, goes on depositing its own metal", "route": "A closed route for one unit of film, which doesn't run at any useful rate. It's pieced together from the commonest steps in any of that simulation's cycles, with a preference for taking up a co-reactant and for ordinary by-products. On balance this route takes up no H2.", "net": {"reaction": "ZrCp2Cl2(g) + 7/2 [Al(N(CH3)2)3]2(g) → ZrAl3(s) + 2 AlCp(g) + 2 AlCl(g) + 21 CH3NCH2(g) + 21/2 H2(g)", "electronic energy, and free energy at 200, 300 and 400 °C with each gas at 1 bar, in eV": {"rev-vdW-DF2": [42.77, 15.32, 10.48, 5.62], "r²SCAN+rVV10": [47.91, 20.46, 15.61, 10.76], "optB88-vdW": [44.03, 16.59, 11.74, 6.89], "RPBE": [32.41, 4.97, 0.12, -4.73]}, "agreement": "The functionals agree on the sign at 300 °C, where they differ by up to 15.49 eV, or 163% of its mean size."}, "doses": [{"dose": "ZrCp2Cl2", "sum": "ZrCp2Cl2(g) + 3 Al* → AlCp(g) + Zr(Cp)* + 2 AlCl(g)", "steps": [{"step": "ZrCp2Cl2(g) → ZrCp2Cl2*", "rev-vdW-DF2": [-0.99, 0.0, 3.7, 3.6, 3.6], "r²SCAN+rVV10": [-1.04, 0.0, 3.7, 3.6, 3.6], "optB88-vdW": [-1.1, 0.0, 3.7, 3.6, 3.6], "RPBE": [-0.01, 0.0, -1.2, -1.0, -0.8]}, {"step": "ZrCp2Cl2* → ZrCp2Cl* + Cl*", "rev-vdW-DF2": [-0.54, 7.6, 8.3, 8.9], "r²SCAN+rVV10": [-0.48, 0.43, 7.2, 8.0, 8.6], "optB88-vdW": [-0.5, 0.43, 7.3, 8.1, 8.6], "RPBE": [-0.3, 0.84, 2.8, 4.4, 5.5], "bonds_at_the_saddle": "Zr–Cl 3.39 Å", "log10_prefactor": 11.8}, {"step": "ZrCp2Cl* → ZrCpCl* + (Cp)*", "rev-vdW-DF2": [-0.26, 5.6, 6.9, 7.9], "r²SCAN+rVV10": [-0.31, 5.6, 6.9, 7.9], "optB88-vdW": [-0.16, 0.85, 4.6, 6.1, 7.2], "RPBE": [-0.22, 0.99, 3.1, 4.9, 6.1], "bonds_at_the_saddle": "Zr–C 3.18 Å", "log10_prefactor": 13.6}, {"step": "ZrCpCl* → Zr(Cp)* + Cl*", "rev-vdW-DF2": [-0.09, 0.53, 7.4, 8.4, 9.1], "r²SCAN+rVV10": [-0.06, 0.61, 6.6, 7.7, 8.5], "optB88-vdW": [-0.09, 0.52, 7.5, 8.5, 9.2], "RPBE": [-0.23, 0.46, 8.2, 9.0, 9.6], "bonds_at_the_saddle": "Zr–Cl 3.46 Å", "log10_prefactor": 13.0}, {"step": "Al* + (Cp)* → Al(Cp)*", "rev-vdW-DF2": [0.04, 0.65, 5.8, 7.0, 7.8], "r²SCAN+rVV10": [-0.01, 0.72, 5.1, 6.4, 7.3], "optB88-vdW": [0.07, 0.67, 5.6, 6.8, 7.7], "RPBE": [-0.08, 0.67, 5.6, 6.8, 7.7], "bonds_at_the_saddle": "Al–C 2.47 Å", "log10_prefactor": 12.7}, {"step": "Al(Cp)* → AlCp(g)", "rev-vdW-DF2": [1.79, 1.79, -2.1, 1.0, 3.2], "r²SCAN+rVV10": [2.12, 2.12, -5.6, -1.9, 0.7], "optB88-vdW": [1.7, 1.7, -1.2, 1.8, 3.8], "RPBE": [1.19, 1.19, 4.3, 6.3, 7.7], "log10_prefactor": 16.7}, {"step": "Al* + Cl* → AlCl*", "times": "2", "rev-vdW-DF2": [0.34, 0.62, 6.2, 7.3, 8.1], "r²SCAN+rVV10": [0.29, 0.7, 5.2, 6.5, 7.5], "optB88-vdW": [0.33, 0.59, 6.4, 7.5, 8.3], "RPBE": [0.24, 0.61, 6.2, 7.4, 8.2], "bonds_at_the_saddle": "Al–Cl 2.81 Å", "log10_prefactor": 12.7}, {"step": "AlCl* → AlCl(g)", "times": "2", "rev-vdW-DF2": [1.86, 1.86, -3.5, -0.2, 2.0], "r²SCAN+rVV10": [2.34, 2.34, -8.6, -4.4, -1.5], "optB88-vdW": [1.77, 1.77, -2.5, 0.6, 2.8], "RPBE": [1.62, 1.62, -0.9, 1.9, 3.9], "log10_prefactor": 16.1}]}, {"dose": "Al(N(CH3)2)3", "sum": "7/2 [Al(N(CH3)2)3]2(g) + Zr(Cp)* → ZrAl3(s) + AlCp(g) + 3 Al* + 21 CH3NCH2(g) + 21/2 H2(g)", "steps": [{"step": "[Al(N(CH3)2)3]2(g) → 2 Al(N(CH3)2)3*", "times": "7/2", "rev-vdW-DF2": [-3.89, 0.0, 4.7, 4.6, 4.3], "r²SCAN+rVV10": [-4.02, 0.0, 4.7, 4.6, 4.5], "optB88-vdW": [-3.81, 0.0, 4.7, 4.6, 4.5], "RPBE": [-1.46, 0.0, -0.3, -1.7, -2.7]}, {"step": "Al(N(CH3)2)3* → Al(N(CH3)2)2* + N(CH3)2*", "times": "7", "rev-vdW-DF2": [-0.73, 0.57, 6.3, 7.3, 8.1], "r²SCAN+rVV10": [-0.74, 0.62, 5.8, 6.9, 7.7], "optB88-vdW": [-0.65, 0.61, 5.8, 7.0, 7.8], "RPBE": [-0.89, 0.6, 6.0, 7.1, 7.9], "bonds_at_the_saddle": "Al–N 2.85 Å", "log10_prefactor": 12.4}, {"step": "Al(N(CH3)2)2* → Al(N(CH3)2)* + N(CH3)2*", "times": "7", "rev-vdW-DF2": [0.03, 0.88, 4.6, 6.2, 7.3], "r²SCAN+rVV10": [-0.01, 0.99, 3.3, 5.1, 6.4], "optB88-vdW": [0.06, 0.87, 4.7, 6.3, 7.4], "RPBE": [0.03, 0.84, 5.0, 6.5, 7.6], "bonds_at_the_saddle": "Al–N 3.17 Å", "log10_prefactor": 13.9}, {"step": "Zr(Cp)* → Zr(cyclo[CCHCHCHCH])* + H*", "rev-vdW-DF2": [0.56, 1.76, -4.6, -1.7, 0.4], "r²SCAN+rVV10": [0.59, 1.84, -5.6, -2.5, -0.3], "optB88-vdW": [0.58, 1.83, -5.4, -2.3, -0.1], "RPBE": [0.76, 1.98, -7.0, -3.6, -1.2], "bonds_at_the_saddle": "C–H 1.61 Å", "log10_prefactor": 13.8}, {"step": "Zr(cyclo[CCHCHCHCH])* → Zr* + cyclo[CCHCHCHCH]*", "rev-vdW-DF2": [1.69, 2.29, -10.9, -6.7, -3.7], "r²SCAN+rVV10": [1.77, 2.48, -12.9, -8.3, -5.1], "optB88-vdW": [1.63, 2.25, -10.5, -6.3, -3.4], "RPBE": [1.57, 2.3, -10.9, -6.7, -3.8], "bonds_at_the_saddle": "Zr–C 3.70 Å", "log10_prefactor": 13.5}, {"step": "Al(N(CH3)2)* → Al* + N(CH3)2*", "times": "7", "rev-vdW-DF2": [-0.59, 0.61, 7.8, 8.9, 9.6], "r²SCAN+rVV10": [-0.6, 0.76, 6.2, 7.6, 8.6], "optB88-vdW": [-0.57, 0.59, 8.0, 9.1, 9.8], "RPBE": [-0.58, 0.48, 9.1, 10.0, 10.6], "bonds_at_the_saddle": "Al–N 3.12 Å", "log10_prefactor": 14.2}, {"step": "N(CH3)2* → CH3NCH2* + H*", "times": "21", "rev-vdW-DF2": [0.98, 1.55, -1.7, 1.0, 2.8], "r²SCAN+rVV10": [1.07, 1.67, -3.0, -0.1, 1.9], "optB88-vdW": [0.95, 1.49, -1.1, 1.4, 3.3], "RPBE": [1.18, 1.46, -0.7, 1.8, 3.5], "bonds_at_the_saddle": "C–H 2.05 Å", "log10_prefactor": 14.6}, {"step": "cyclo[CCHCHCHCH]* + H* → (Cp)*", "rev-vdW-DF2": [-0.28, 0.95, 3.2, 4.9, 6.1], "r²SCAN+rVV10": [-0.3, 0.99, 2.8, 4.5, 5.8], "optB88-vdW": [-0.25, 1.07, 1.9, 3.8, 5.2], "RPBE": [-0.3, 1.12, 1.4, 3.4, 4.9], "bonds_at_the_saddle": "C–H 1.67 Å", "log10_prefactor": 13.2}, {"step": "Al* + (Cp)* → Al(Cp)*", "values": "as above"}, {"step": "Al(Cp)* → AlCp(g)", "values": "as above"}, {"step": "CH3NCH2* → CH3NCH2(g)", "times": "21", "rev-vdW-DF2": [1.59, 1.59, 1.7, 4.6, 6.5], "r²SCAN+rVV10": [1.68, 1.68, 0.8, 3.8, 5.9], "optB88-vdW": [1.64, 1.64, 1.2, 4.1, 6.2], "RPBE": [0.67, 0.67, 11.6, 12.7, 13.1], "log10_prefactor": 18.6}, {"step": "2 H* → H2*", "times": "21/2", "note": "Its top is the highest of several saddles.", "rev-vdW-DF2": [0.5, 1.0, 2.9, 4.7, 6.0], "r²SCAN+rVV10": [0.6, 1.1, 1.8, 3.8, 5.2], "optB88-vdW": [0.48, 1.07, 2.1, 4.1, 5.5], "RPBE": [0.38, 1.03, 2.6, 4.5, 5.8], "bonds_at_the_saddle": "H–H 1.08 Å", "log10_prefactor": 13.5}, {"step": "H2* → H2(g)", "times": "21/2", "rev-vdW-DF2": [0.06, 0.06, 11.4, 11.4, 11.3], "r²SCAN+rVV10": [0.05, 0.05, 11.5, 11.4, 11.4], "optB88-vdW": [0.07, 0.07, 11.3, 11.3, 11.2], "RPBE": [-0.01, 0.0, 12.1, 11.9, 11.8], "log10_prefactor": 11.9}, {"step": "Zr* → Zr(s)", "reaction_energy_eV": {"rev-vdW-DF2": -0.55, "r²SCAN+rVV10": -0.43, "optB88-vdW": -0.56, "RPBE": -0.34}}, {"step": "1/3 Zr(s) + Al* → 1/3 ZrAl3(s)", "times": "3", "reaction_energy_eV": {"rev-vdW-DF2": -0.68, "r²SCAN+rVV10": -0.76, "optB88-vdW": -0.66, "RPBE": -0.64}}]}]}, "competing_reactions": {"fastest_steps_of_each_reactant_and_ligand": {"ZrCp2Cl2*": [{"step": "ZrCp2Cl2* → ZrCp2Cl2(g)", "rev-vdW-DF2": [0.99, 0.99, 7.5, 9.1, 10.3], "r²SCAN+rVV10": [1.04, 1.04, 6.9, 8.7, 9.9], "optB88-vdW": [1.1, 1.1, 6.3, 8.2, 9.5], "RPBE": [0.01, 0.01, 13.0, 13.1, 13.1], "log10_prefactor": 17.8}, {"step": "ZrCp2Cl2* → ZrCp2Cl* + Cl*", "values": "as above"}, {"step": "ZrCp2Cl2* + Al(N(CH3)2)2* → ZrCp2Cl* + Al(N(CH3)2)2Cl*", "rev-vdW-DF2": [-0.62, 0.52, 5.7, 6.7, 7.4], "r²SCAN+rVV10": [-0.62, 0.6, 4.9, 6.0, 6.8], "optB88-vdW": [-0.64, 0.49, 6.0, 6.9, 7.6], "RPBE": [-0.2, 1.15, -1.0, 1.2, 2.7], "bonds_at_the_saddle": "Zr–Cl 2.69 Å, Cl–Al 3.53 Å", "log10_prefactor": 11.3}], "Al(N(CH3)2)3*": [{"step": "Al(N(CH3)2)3* → Al(N(CH3)2)2* + N(CH3)2*", "values": "as above"}, {"step": "ZrCp2Cl2* + Al(N(CH3)2)3* → ZrCp2Cl* + Al(N(CH3)2)3Cl*", "rev-vdW-DF2": [-0.14, 1.24, -1.0, 1.3, 2.9], "r²SCAN+rVV10": [-0.09, 1.28, -1.5, 0.9, 2.6], "optB88-vdW": [-0.18, 1.2, -0.5, 1.7, 3.2], "RPBE": [0.32, 1.75, -6.5, -3.2, -0.9], "bonds_at_the_saddle": "Zr–Cl 3.95 Å, Al–Cl 2.85 Å", "log10_prefactor": 12.2}, {"step": "Al(N(CH3)2)3* → Al(N(CH3)2)3(g)", "rev-vdW-DF2": [2.89, 2.89, -10.4, -5.2, -1.5], "r²SCAN+rVV10": [3.07, 3.07, -12.2, -6.7, -2.8], "optB88-vdW": [2.92, 2.92, -10.7, -5.4, -1.7], "RPBE": [1.16, 1.16, 8.1, 10.1, 11.5], "log10_prefactor": 20.3}], "H2*": [{"step": "H2* → H2(g)", "values": "as above"}, {"step": "H2* → 2 H*", "note": "Its top is the highest of several saddles.", "rev-vdW-DF2": [-0.5, 0.49, 5.4, 6.1, 6.6], "r²SCAN+rVV10": [-0.6, 0.51, 5.2, 6.0, 6.5], "optB88-vdW": [-0.48, 0.59, 4.4, 5.3, 5.9], "RPBE": [-0.38, 0.65, 3.7, 4.7, 5.4], "bonds_at_the_saddle": "H–H 1.08 Å", "log10_prefactor": 10.4}, {"step": "H2* + Cl* → HCl* + H*", "note": "Its top is the highest of several saddles.", "rev-vdW-DF2": [1.34, 1.49, -5.1, -2.6, -0.8], "r²SCAN+rVV10": [1.38, 1.57, -6.0, -3.3, -1.4], "optB88-vdW": [1.39, 1.57, -6.0, -3.3, -1.4], "RPBE": [1.29, 1.59, -6.3, -3.5, -1.6], "bonds_at_the_saddle": "H–H 1.24 Å, H–Cl 1.44 Å", "log10_prefactor": 10.5}], "(Cp)*": [{"step": "(Cp)* → cyclo[CCHCHCHCH]* + H*", "rev-vdW-DF2": [0.28, 1.22, 1.5, 3.5, 4.9], "r²SCAN+rVV10": [0.3, 1.29, 0.8, 2.9, 4.4], "optB88-vdW": [0.25, 1.32, 0.5, 2.7, 4.2], "RPBE": [0.3, 1.41, -0.5, 1.8, 3.4], "bonds_at_the_saddle": "C–H 1.67 Å", "log10_prefactor": 14.2}], "N(CH3)2*": [{"step": "N(CH3)2* → CH3NCH2* + H*", "values": "as above"}, {"step": "N(CH3)2* → CH3N* + CH3*", "rev-vdW-DF2": [-0.1, 2.13, -7.3, -3.5, -0.8], "r²SCAN+rVV10": [-0.07, 2.31, -9.1, -5.0, -2.1], "optB88-vdW": [-0.21, 2.08, -6.7, -3.0, -0.4], "RPBE": [-0.07, 2.15, -7.4, -3.6, -0.9], "bonds_at_the_saddle": "N–C 2.25 Å", "log10_prefactor": 15.3}]}, "the_precursor_alone": {"about": "One dose and purge of the precursor on the clean face at 400 °C, in rev-vdW-DF2's simulation.", "gases_given_off_less_taken_up_per_nm2": {"H2(g)": 2.9, "ZrCp2Cl2(g)": -1.2, "ZrCl4(g)": 0.48, "AlCl(g)": 0.31, "AlCl3(g)": 0.083, "AlCp(g)": 0.035, "C2H2(g)": 0.018}, "left_on_each_nm2": {"C*": 0.94, "cyclo[CCCHCHCH]*": 0.69, "CCHCHCC*": 0.6, "C2*": 0.56, "Zr(cyclo[CCHCHCHCH])*": 0.43, "Zr(Cp)*": 0.29}, "one_of_its_routes": "ZrCp2Cl2(g) → 1/2 Zr(Cp)* + 1/2 ZrCl4(g) + 3/2 cyclo[CCCHCHCH]* + 3/2 H2(g)", "steps": [{"step": "ZrCp2Cl2(g) → ZrCp2Cl2*", "values": "as above"}, {"step": "ZrCp2Cl2* → ZrCp2Cl* + Cl*", "values": "as above"}, {"step": "ZrCp2Cl* → ZrCpCl* + (Cp)*", "values": "as above"}, {"step": "ZrCpCl* → Zr(Cp)* + Cl*", "times": "1/2", "values": "as above"}, {"step": "ZrCpCl* → ZrCl* + (Cp)*", "times": "1/2", "note": "Its top is the highest of several saddles.", "rev-vdW-DF2": [1.12, 1.74, -4.5, -1.3, 0.9], "r²SCAN+rVV10": [1.22, 1.88, -6.0, -2.5, -0.1], "optB88-vdW": [1.08, 1.68, -3.8, -0.8, 1.4], "RPBE": [0.94, 1.55, -2.5, 0.3, 2.3], "bonds_at_the_saddle": "Zr–C 4.04 Å", "log10_prefactor": 14.0}, {"step": "(Cp)* → cyclo[CCHCHCHCH]* + H*", "times": "3/2", "values": "as above"}, {"step": "cyclo[CCHCHCHCH]* → cyclo[CCCHCHCH]* + H*", "times": "3/2", "rev-vdW-DF2": [-0.02, 0.97, 3.9, 5.4, 6.5], "r²SCAN+rVV10": [-0.03, 0.94, 4.2, 5.6, 6.7], "optB88-vdW": [0.04, 1.06, 2.9, 4.6, 5.8], "RPBE": [0.32, 1.26, 0.8, 2.8, 4.3], "bonds_at_the_saddle": "C–H 1.59 Å", "log10_prefactor": 14.0}, {"step": "ZrCl* + Cl* → ZrCl2*", "times": "1/2", "rev-vdW-DF2": [-0.1, 0.6, 6.4, 7.6, 8.3], "r²SCAN+rVV10": [-0.11, 0.66, 5.8, 7.0, 7.9], "optB88-vdW": [-0.1, 0.59, 6.5, 7.6, 8.4], "RPBE": [0.0, 0.65, 6.0, 7.2, 8.0], "bonds_at_the_saddle": "Zr–Cl 3.36 Å", "log10_prefactor": 12.8}, {"step": "ZrCl2* + Cl* → ZrCl3*", "times": "1/2", "rev-vdW-DF2": [0.16, 0.55, 6.2, 7.3, 8.0], "r²SCAN+rVV10": [0.21, 0.63, 5.4, 6.6, 7.4], "optB88-vdW": [0.16, 0.54, 6.3, 7.4, 8.1], "RPBE": [0.35, 0.72, 4.5, 5.9, 6.8], "bonds_at_the_saddle": "Zr–Cl 3.37 Å", "log10_prefactor": 12.2}, {"step": "ZrCl3* + Cl* → ZrCl4*", "times": "1/2", "rev-vdW-DF2": [-0.47, 0.5, 7.4, 8.4, 9.0], "r²SCAN+rVV10": [-0.55, 0.57, 6.6, 7.7, 8.5], "optB88-vdW": [-0.49, 0.46, 7.9, 8.7, 9.3], "RPBE": [-0.35, 0.46, 7.9, 8.7, 9.3], "bonds_at_the_saddle": "Zr–Cl 5.70 Å", "log10_prefactor": 12.8}, {"step": "ZrCl4* → ZrCl4(g)", "times": "1/2", "rev-vdW-DF2": [2.44, 2.44, -7.7, -3.3, -0.3], "r²SCAN+rVV10": [2.6, 2.6, -9.4, -4.8, -1.6], "optB88-vdW": [2.44, 2.44, -7.7, -3.3, -0.3], "RPBE": [1.11, 1.11, 6.5, 8.4, 9.7], "log10_prefactor": 18.1}, {"step": "2 H* → H2*", "times": "3/2", "values": "as above"}, {"step": "H2* → H2(g)", "times": "3/2", "values": "as above"}]}, "by_thermodynamics": {"about": "Each reactant's most favourable overall reaction by itself or with the film, whatever its rate, among the calculated solids and this network's gases, by rev-vdW-DF2's free energy at 300 °C.", "ZrCp2Cl2": {"reaction": "38/13 ZrAl3(s) + ZrCp2Cl2(g) → 2.026 Al4C3(s) + 2/3 AlCl3(s) + 51/13 ZrC(s) + 5 H2(g)", "electronic energy, and free energy at 200, 300 and 400 °C with each gas at 1 bar, in eV": {"rev-vdW-DF2": [-3.71, -6.66, -7.0, -7.36], "r²SCAN+rVV10": [-4.16, -7.1, -7.44, -7.8], "optB88-vdW": [-5.11, -8.06, -8.4, -8.76], "RPBE": [0.45, -2.49, -2.83, -3.19]}, "agreement": "The functionals agree on the sign at 300 °C, where they differ by up to 5.57 eV, or 87% of its mean size."}, "Al(N(CH3)2)3": {"reaction": "60/13 ZrAl3(s) + [Al(N(CH3)2)3]2(g) → 32/13 Al4C3(s) + 6 AlN(s) + 60/13 ZrC(s) + 18 H2(g)", "electronic energy, and free energy at 200, 300 and 400 °C with each gas at 1 bar, in eV": {"rev-vdW-DF2": [-12.5, -25.34, -27.14, -29.0], "r²SCAN+rVV10": [-13.19, -26.04, -27.84, -29.7], "optB88-vdW": [-15.01, -27.85, -29.66, -31.51], "RPBE": [-6.61, -19.45, -21.25, -23.11]}, "agreement": "The functionals agree on the sign at 300 °C, where they differ by up to 8.41 eV, or 32% of its mean size."}, "H2": "none"}, "decomposition_in_the_gas": {"method": "Single points in Gaussian bases in our DFT code, on PBE0-D3(BJ) structures, for the single steps that a search with the learned potential OrbMol-v2 found likeliest. Saddles have transition-state theory's rates, and bonds that break without one a ceiling, from rejoining at every collision. The rates are for 10 Pa of the vapour in 100 Pa of N2, and are forward ones alone, so less is lost where the products rejoin. Surfaces, chains and routes of several steps aren't counted, and can be far faster. Against 5 measured rates of silanes' and aluminium alkyls' eliminations at high pressure, the rates were off by a mean factor of 18.1 in ωB97M-V, 19.8 in PBE0-D3(BJ) and 86.0 in r²SCAN-D4. As free-energy barriers, in ωB97M-V, 8 differences between them of over 0.2 eV (0.68 on average) were 29% off, and 100% had the right sign. So ωB97M-V missed our pass mark (tenfold, with differences under 50% off and 85% right in sign). No transition metal's rate was checked, nor the slowing at low pressure. These rates aren't in the simulation.", "ZrCp2Cl2": {"fastest_at_400_°C": "ZrCp2Cl2 → ZrCpCl2 + Cp", "log10 of a ceiling on the calculated channels' forward rate per second at 200, 300 and 400 °C": {"ωB97M-V": [-19.7, -12.6, -7.7], "PBE0-D3(BJ)": [-18.7, -11.8, -7.0], "r²SCAN-D4": [-17.4, -10.7, -6.1], "ωB97M(2)": [-21.2, -13.9, -8.8]}}, "Al(N(CH3)2)3": {"fastest_at_400_°C": "Al(N(CH3)2)3 → AlH(N(CH3)2)2 + CH3NCH2", "doubts": ["These are the rates of the route through single Al(N(CH3)2)3 alone, and neither the vapour's rate nor a ceiling on it: at 300 °C it's mostly oligomers, which may decompose far faster by themselves.", "Some of these results are doubtful; see the notes after them."], "log10 of the calculated channels' forward rate per second at 200, 300 and 400 °C": {"ωB97M-V": [-10.5, -5.0, -1.2], "PBE0-D3(BJ)": [-9.6, -4.3, -0.5], "r²SCAN-D4": [-8.3, -3.2, 0.4], "ωB97M(2)": [-10.5, -5.0, -1.2], "CCSD(T)": [-10.8, -5.3, -1.4]}, "notes_on_the_results": {"doubts": ["The splitting of Al2(N(CH3)2)6 isn't counted as decomposition. In ωB97M-V, under 0.1% of the formula units in 10 Pa are single Al(N(CH3)2)3 at 100 °C, and 16.8% at 400 °C. The total lacks their reactions with each other, and the oligomers' own channels."]}}, "H2": {"fastest_at_400_°C": "H2 → 2 H", "log10 of a ceiling on the calculated channels' forward rate per second at 200, 300 and 400 °C": {"ωB97M-V": [-39.8, -31.6, -25.8], "PBE0-D3(BJ)": [-38.0, -30.1, -24.5], "r²SCAN-D4": [-39.4, -31.3, -25.6], "ωB97M(2)": [-39.8, -31.6, -25.8], "CCSD(T)": [-40.2, -31.9, -26.1]}}}}, "simulated_growth": {"about": "Simulated every 25 °C. Growth is the metal's atoms a nm² in the last cycle, and counts from 0.15. It's unlimited, as in chemical vapour deposition, if it's over 30 or if a dose of the precursor by itself still deposits over a quarter as much after 200 to 1,900 s of it, on the shared steps, which lack any traps or routes that this cycle's add. That deposit may then still be changing, by tenfold or more. What one reactant deposits otherwise is named at about that share, and etching is a net loss of the metal. Such rates assume an endless supply of gas. Self-limited growth needn't be saturated, since the cycle may clear the residues that stop a reactant by itself. A window is where growth is self-limited, the metal's share of the deposit is within 9 at.% of the film's, the precursor doesn't go on depositing with its residues, and no foreign solid is named. One is named only if it's favoured at the end of every dose (in unlimited growth, of the precursor's), among the elements and the incomplete set of compounds, nearly all binary, that were calculated. The face also has to hold over one atom a nm² of each of its foreign elements, even if only in whole ligands, so a solid may be favoured within a window too. Of several, the one that gains most for each of its atoms is named, though another may be more stable. All four functionals put every checked deposition from a halide, a carbonyl or RuO4 too far uphill, by about half of its enthalpy's mean size, so a lack of growth, or etching, may be false even where they agree.", "doubt": "The precursor's carbon has no sink in the model's main runs, so any that stays shuts the face, and limits the growth by assumption. A lack of deposition by the precursor alone, or a window's upper end, is therefore no sign that it's stable. In the other limit, if its carbon can also become graphite with no barrier, which may be too easy, the precursor alone first goes on depositing at 375 °C in rev-vdW-DF2. Only bare C atoms and chains become graphite, so any other fragments can jam the face, and delay that by over 100 K. Near or below the simulated amounts of N*, DFT's layers rebuild the face or react, so their saturation is unsure, and a real face may go on reacting.", "rev-vdW-DF2": {"outcomes": {"50 to 75 °C": "no growth of ZrAl3, with solid AlN favoured", "100 to 125 °C": "no growth of ZrAl3, with solid ZrN favoured", "150 °C": "no growth of ZrAl3, with solid ZrC favoured", "175 to 350 °C": "no growth of ZrAl3, with solid AlN favoured", "375 to 400 °C": "the cycles deposit an excess of the co-reactant's metal, with solid AlN favoured; the co-reactant by itself, from the clean face, goes on depositing its own metal", "425 to 450 °C": "the equations couldn't be integrated", "475 to 550 °C": "the cycles deposit an excess of the co-reactant's metal, off the film's composition, with solid AlN favoured; the co-reactant by itself, from the clean face, goes on depositing its own metal", "575 to 650 °C": "the equations couldn't be integrated"}, "°C": [100, 150, 200, 250, 300, 350, 400], "Zr in a cycle": [0, 0, 0, 0, 0, 0, 0.0072], "Al in a cycle": [0, 0, 0.0069, 0.073, 0.062, 0.65, 4.3], "Zr from the precursor alone, with no sink for its carbon": [0, 0, 0, 0, 0, 0, 0], "Zr from the precursor alone, if its residues can form solids, and its carbon graphite, with no barrier": [0, 0, 0, 0, 0, 0.055, 0.4], "atoms from Al(N(CH3)2)3 alone, in one dose after a long exposure of the clean face": [0, 0, 0, 0, 0, 0.025, 58], "still_changing_in_the_last_cycle": "225 to 375 °C", "C left in broken ligands by its first dose": [1.2, 5.5, 6.1, 6.3, 7.2, 9.8, 11], "at_350_°C_where_the_cycles_give_no_growth": {"left_on_each_nm2": {"Al*": 10, "N*": 4.7, "Zr(Cp)*": 2.0, "Zr(cyclo[CCHCHCHCH])*": 0.82}, "most_limiting_step": "Zr(cyclo[CCHCHCHCH])* → Zr* + cyclo[CCHCHCHCH]*, in the dose and purge of Al(N(CH3)2)3. Its barrier on the bare face is 2.29 eV. Made ten times faster both ways, it raises the growth a few cycles later from 0.00024 to 0.0019, the most of 5 tried that pile up no residue. Over the last 20 of 200 more cycles the mean growth is 0.002 with that haste, and 0.00034 without. It makes a bare adatom, which real growth may not need."}}, "r²SCAN+rVV10": {"outcomes": {"50 to 350 °C": "no growth of ZrAl3, with solid AlN favoured", "375 to 400 °C": "the cycles deposit an excess of the co-reactant's metal, with solid AlN favoured", "425 °C": "the cycles deposit an excess of the co-reactant's metal, with solid AlN favoured; the co-reactant by itself, from the clean face, goes on depositing its own metal", "450 to 500 °C": "the cycles deposit an excess of the co-reactant's metal, off the film's composition, with solid AlN favoured; the co-reactant by itself, from the clean face, goes on depositing its own metal", "525 to 650 °C": "the equations couldn't be integrated"}, "°C": [100, 150, 200, 250, 300, 350, 400], "Zr in a cycle": [0, 0, 0, 0, 0, 0, 0.063], "Al in a cycle": [0, 0, 0, 0.072, 0.06, 0.31, 15], "Zr from the precursor alone, with no sink for its carbon": [0, 0, 0, 0, 0, 0, 0.0058], "Zr from the precursor alone, if its residues can form solids, and its carbon graphite, with no barrier": [0, 0, 0, 0, 0, 0, 0.072], "atoms from Al(N(CH3)2)3 alone, in one dose after a long exposure of the clean face": [0, 0, 0, 0.15, 0, 0, 0.029], "still_changing_in_the_last_cycle": "275 to 350 °C", "where_the_film_loses_almost_only_Al,_which_can't_last": "175 °C", "C left in broken ligands by its first dose": [0.13, 3.9, 5.9, 5.7, 5.8, 6.6, 8.4], "at_350_°C_where_the_cycles_give_no_growth": {"left_on_each_nm2": {"Al*": 6.6, "N*": 4.3, "Zr(Cp)*": 2.5, "Al(N(CH3)2)2*": 1.0}, "most_limiting_step": "The face is still slowly filling with C, of which the doses remove less than they bring."}}, "optB88-vdW": {"outcomes": {"50 to 350 °C": "no growth of ZrAl3, with solid AlN favoured", "375 °C": "the cycles deposit an excess of the co-reactant's metal, with solid AlN favoured", "400 to 425 °C": "the cycles deposit an excess of the co-reactant's metal, with solid AlN favoured; the co-reactant by itself, from the clean face, goes on depositing its own metal", "450 to 625 °C": "the cycles deposit an excess of the co-reactant's metal, off the film's composition, with solid AlN favoured; the co-reactant by itself, from the clean face, goes on depositing its own metal", "650 °C": "the cycles deposit an excess of the co-reactant's metal, off the film's composition; the co-reactant by itself, from the clean face, goes on depositing its own metal"}, "°C": [100, 150, 200, 250, 300, 350, 400], "Zr in a cycle": [0, 0, 0, 0, 0, 0, 0.0088], "Al in a cycle": [0, 0, 0, 0.024, 0.021, 0.32, 7.5], "Zr from the precursor alone, with no sink for its carbon": [0, 0, 0, 0, 0, 0.0059, 0], "Zr from the precursor alone, if its residues can form solids, and its carbon graphite, with no barrier": [0, 0, 0, 0, 0, 0.03, 0.0065], "atoms from Al(N(CH3)2)3 alone, in one dose after a long exposure of the clean face": [0, 0, 0.0098, -0.19, 0, 0, 6.0], "still_changing_in_the_last_cycle": "250, 300 to 375 and 450 °C", "C left in broken ligands by its first dose": [0.13, 2.6, 5.8, 6.4, 7.2, 9.2, 9.5], "at_350_°C_where_the_cycles_give_no_growth": {"left_on_each_nm2": {"Al*": 13, "N*": 4.2, "Zr(Cp)*": 2.4}, "most_limiting_step": "Zr(cyclo[CCHCHCHCH])* → Zr* + cyclo[CCHCHCHCH]*, in the dose and purge of Al(N(CH3)2)3. Its barrier on the bare face is 2.25 eV. Made ten times faster both ways, it raises the growth a few cycles later from 0.00027 to 0.0023, the most of 57 tried that pile up no residue. Over the last 20 of 200 more cycles the mean growth is 0.0022 with that haste, and 0.00032 without. It makes a bare adatom, which real growth may not need."}}, "RPBE": {"outcomes": {"50 °C": "no growth of ZrAl3", "75 °C": "no growth of ZrAl3, with solid AlN favoured", "100 °C": "no growth of ZrAl3, with solid ZrN favoured", "125 °C": "no growth of ZrAl3, with solid ZrC favoured", "150 to 175 °C": "no growth of ZrAl3, with solid AlN favoured", "200 to 275 °C": "no growth of ZrAl3; the co-reactant by itself, from the clean face, goes on depositing its own metal", "300 to 650 °C": "the cycles deposit an excess of the co-reactant's metal; the co-reactant by itself, from the clean face, goes on depositing its own metal"}, "°C": [100, 150, 200, 250, 300, 350, 400], "Zr in a cycle": [0, 0, 0, 0, 0, 0, 0], "Al in a cycle": [0, 0, 0.78, 0.76, 2.0, 810, 980], "Zr from the precursor alone, with no sink for its carbon": [0, 0, 0, 0, 0, 0, 0], "Zr from the precursor alone, if its residues can form solids, and its carbon graphite, with no barrier": [0, 0, 0, 0, 0, 0, 0], "atoms from Al(N(CH3)2)3 alone, in one dose after a long exposure of the clean face": [0, 0, 0.27, 0.76, 140, 640, 930], "still_changing_in_the_last_cycle": "300 to 325 °C", "where_the_film_loses_almost_only_Al,_which_can't_last": "125 °C", "C left in broken ligands by its first dose": [0, 0, 0, 0, 0, 0, 0], "at_275_°C_where_the_cycles_give_no_growth": {"left_on_each_nm2": {"Al*": 12, "N*": 0.059}}}, "rev-vdW-DF2, if every adsorbate crowds every other": {"50 °C": "no growth of ZrAl3, with solid ZrN favoured", "75 °C": "no growth of ZrAl3, with solid ZrC favoured", "100 to 125 °C": "no growth of ZrAl3, with solid AlN favoured", "150 to 300 °C": "no growth of ZrAl3, with solid ZrC favoured", "325 to 500 °C": "no growth of ZrAl3, with solid ZrN favoured", "525 °C": "self-limited growth, off the film's composition, with solid ZrN favoured", "550 °C": "self-limited growth, with solid ZrN favoured", "575 to 600 °C": "self-limited growth; a dose converts or removes nearly all of the main solid within reach, so the amounts may depend on that assumed depth", "625 to 650 °C": "the cycles deposit an excess of the co-reactant's metal, off the film's composition; the co-reactant by itself, from the clean face, goes on depositing its own metal"}, "rev-vdW-DF2, if a metal atom can join or leave the film with one halogen, as at a kink": {"50 to 100 °C": "no growth of ZrAl3, with solid AlN favoured", "125 °C": "no growth of ZrAl3, with solid ZrN favoured", "150 °C": "no growth of ZrAl3, with solid ZrC favoured", "175 to 350 °C": "no growth of ZrAl3, with solid AlN favoured", "375 to 400 °C": "the cycles deposit an excess of the co-reactant's metal, with solid AlN favoured; the co-reactant by itself, from the clean face, goes on depositing its own metal", "425 to 450 °C": "the equations couldn't be integrated", "475 to 550 °C": "the cycles deposit an excess of the co-reactant's metal, off the film's composition, with solid AlN favoured; the co-reactant by itself, from the clean face, goes on depositing its own metal", "575 to 650 °C": "the equations couldn't be integrated"}}, "one_simulated_cycle": {"about": "Cycle 100 of rev-vdW-DF2's simulation at 400 °C, on each nm². Only the largest amounts are given.", "doses": [{"dose": "ZrCp2Cl2", "gases_given_off_less_taken_up": {"H2(g)": 0.15, "AlCl(g)": 0.015, "AlCp(g)": 0.0073, "ZrCp2Cl2(g)": -0.0072}, "left_after_its_purge": {"Al*": 10, "N*": 5.9, "Zr(cyclo[CCHCHCHCH])*": 2.0, "Zr(Cp)*": 0.72}, "change_in_solids": {}}, {"dose": "Al(N(CH3)2)3", "gases_given_off_less_taken_up": {"CH3NCH2(g)": 760, "AlH(N(CH3)2)2(g)": 750, "[Al(N(CH3)2)3]2(g)": -300, "Al(N(CH3)2)3(g)": -160, "H2(g)": 7.0, "C2H2(g)": 0.13}, "left_after_its_purge": {"Al*": 10, "N*": 5.9, "Zr(cyclo[CCHCHCHCH])*": 1.6, "Zr(Cp)*": 1.2, "C*": 0.14}, "change_in_solids": {"Al(s)": 4.3}}, {"dose": "H2", "gases_given_off_less_taken_up": {"C2H2(g)": 0.059, "AlCp(g)": 0.0094, "H2(g)": -0.0089, "HCN(g)": 0.0082}, "left_after_its_purge": {"Al*": 10, "N*": 5.9, "Zr(cyclo[CCHCHCHCH])*": 1.7, "Zr(Cp)*": 1.0}, "change_in_solids": {}}]}, "simulated_window_up_to_400_°C": {"rev-vdW-DF2": "none", "r²SCAN+rVV10": "none", "optB88-vdW": "none", "RPBE": "none", "agreement": "No functional has one.", "rev-vdW-DF2, if every adsorbate crowds every other": "none", "rev-vdW-DF2, if a metal atom can join or leave the film with one halogen, as at a kink": "none"}}